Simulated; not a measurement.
{"formula": "Ca2CuO2I2", "space_group": "I4/mmm", "property": "band gap", "method": {"name": "HSE06, without phonons or spin–orbit coupling, but for the values that name the coupling", "program": "dft", "known_error": "In our tests on nine magnetic oxides of copper, HSE06's gap was always wider than the measured one, by 1.4 eV on average."}, "notes": ["Whether the gap is direct is judged in the zone of the magnetic cell, which is twice as large as the crystal's primitive cell and folds its bands.", "Excitations within a partly filled d shell can absorb light far below this gap.", "That is with the moments along c, and is only an estimate, since a magnet's band edges may be other states in the two methods.", "The remaining notes are on the crystal's structure and ground state.", "r²SCAN+rVV10 can choose the wrong magnetic order, or give one to a crystal that really has none."], "values": {"band_gap_eV": 2.5, "gap_type": "indirect, but nearly direct", "least_direct_gap_eV": 2.52, "band_gap_with_spin_orbit_eV": 2.5, "sizes_of_the_largest_moments_within_atomic_spheres_μB": {"Cu": 0.68}}, "structure": {"cell": {"a": 3.909, "c": 19.309}, "sites": [["Ca", "4e", 0, 0, 0.4212], ["Cu", "2a", 0, 0, 0], ["O", "4c", 0, 0.5, 0], ["I", "4e", 0, 0, 0.1662]], "relaxed_in": "r²SCAN+rVV10", "starting_structure": "a calculated one from the Alexandria database"}, "ground_state": {"method": "r²SCAN+rVV10", "program": "dft", "energy_above_hull_meV_per_atom": 0, "band_gap_eV": 0.7, "band_gap_with_spin_orbit_eV": 0.7, "magnetic_order": "antiferromagnetic"}, "notes_on_the_results": {"notes": ["Spin–orbit coupling doesn't change the gap in r²SCAN+rVV10 on this structure, and so is taken not to change HSE06's."]}, "run_times": {"this_property": ["HSE06 single point with band energies, 2 runs (14 atoms, 36 k-points, spin-polarised): 42 s (bands at 5 k-points) and 44 s (bands at 1 k-point) on 16 vCPUs (Intel Xeon)."]}}